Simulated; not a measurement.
{"formula": "SrRhZn2", "space_group": "R-3m", "property": "orbital make-up of the electronic states", "method": {"name": "r²SCAN, with Löwdin's projections of the states", "program": "our DFT code", "known_error": "In our tests on 61 crystals, our DFT code and VASP agreed within 0.05 eV on a centre and 1 point on a share nine times in ten, but another choice of orbitals often changes a share by 10 to 60% of itself, and typically moves a centre by 0.1 eV, or by 0.3 for an early metal's d and 0.7 for a metal's p."}, "notes": ["Our DFT code projects the states on free atoms' orbitals, made orthogonal by Löwdin's method, and our own script averages over energy, so counts and shares are approximate.", "A shell's centre is the mean energy of the middle 80% of its filled states, over all its element's atoms, and its marks are the means around their 10% and 90% points. Its count includes its share of the bonds, so a formally empty shell has one too.", "In our tests against measurement (in arXiv:1505.05245 and arXiv:2007.11150), r²SCAN put the d states of Zn and Cd 1.6 to 3.2 eV too high.", "Energies are from the Fermi level, and states are counted down to −12 eV, or −17 for Zn 3d. A shell may have gaps between its marks, so its centre is a mean and needn't be a level. Weight in a distant band can pull a mark far out, and the centre too.", "Densities of states are of both spins, and are converged to about 5%, except beside narrow peaks and in dips. Those at the Fermi level are averaged over about 0.1 eV, so beside a steep edge they take in its tail.", "The empty d shell of Sr is projected on for the shares, and not for the counts.", "The d shell of Sr is wide enough to take in part of the neighbours' states, so its weight at the Fermi level can be too high."], "caution": "Some of these results are doubtful; see the notes after them.", "values": {"filled_shells": {"Rh 4d": {"electrons_per_atom": 9.0, "centre_eV": -1.96, "lower_mark_eV": -3.9, "upper_mark_eV": -1.0}, "Zn 3d": {"electrons_per_atom": 10.0, "centre_eV": -7.32, "lower_mark_eV": -7.7, "upper_mark_eV": -6.9}}, "states_at_the_fermi_level_per_eV_per_atom": 0.42, "mean_states_per_eV_per_atom_in_ranges_from_the_fermi_level": {"−1.5 to 0 eV": 0.65, "−0.3 to 0 eV": 0.47, "0 to 0.3 eV": 0.45, "0 to 1.5 eV": 0.55}, "shares_at_the_fermi_level_percent": {"Sr 4d": 28, "Rh 4d": 25, "Zn 3d": 1, "the rest": 45}, "states_at_the_fermi_level_per_eV_per_atom_of_its_element": {"Sr 4d": 0.47, "Rh 4d": 0.42, "Zn 3d": 0.011}}, "structure": {"cell": {"a": 4.3, "c": 16.251}, "sites": [["Sr", "3a", 0, 0, 0], ["Rh", "3b", 0, 0, 0.5], ["Zn", "6c", 0, 0, 0.1962]], "relaxed_in": "r²SCAN", "starting_structure": "a calculated one from the Alexandria database"}, "ground_state": {"method": "r²SCAN", "program": "our DFT code", "energy_above_hull_meV_per_atom": 17, "magnetic_order": "none"}, "notes_on_the_results": {"notes": ["Within 1.5 eV of the Fermi level the density of states, per eV and atom and averaged over about 0.1 eV, is highest (2.96) at the lower end of that range. Within 1.5 eV of the Fermi level it is lowest (0.41) at +0.05 eV.", "The rest of the states lies in shells that aren't named, such as most elements' outer s, or in no orbital, as between the atoms. At the Fermi level it is so large that the named shells are a poor description. Most metals' empty p shells aren't projected on, so their neighbours' counts and shares take in part of that weight.", "The remaining notes are on the crystal's structure and ground state.", "The crystal lies 17 meV per atom above another structure of this formula, one from Alexandria in space group Pnma."]}, "run_times": {"this_property": ["Our DFT code, r²SCAN single point with density of states, 2 runs (4 atoms, 10×10×10 k-mesh, 18×18×18 k-mesh for the density of states): 14 s each on 16 vCPUs (Intel Xeon).", "Of these, the runs added for the analysis of the shells (methods run: r²SCAN) used 3.7 vCPU-minutes.", "Of these, the runs added for the analysis of the Fermi level (methods run: r²SCAN) used 3.7 vCPU-minutes.", "A calculation may also rest on runs that weren't added for it."]}}